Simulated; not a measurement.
{"formula": "Ba3Ca2Mg7", "space_group": "R-3m", "property": "orbital make-up of the electronic states", "method": {"name": "r²SCAN, with Löwdin's projections of the states", "program": "our DFT code", "known_error": "In our tests on 61 crystals, our DFT code and VASP agreed within 0.05 eV on a centre and 1 point on a share nine times in ten, but another choice of orbitals often changes a share by 10 to 60% of itself, and typically moves a centre by 0.1 eV, or by 0.3 for an early metal's d and 0.7 for a metal's p."}, "notes": ["Our DFT code projects the states on free atoms' orbitals, made orthogonal by Löwdin's method, and our own script averages over energy, so counts and shares are approximate.", "A shell's centre is the mean energy of the middle 80% of its filled states, over all its element's atoms, and its marks are the means around their 10% and 90% points. Its count includes its share of the bonds, so a formally empty shell has one too.", "Energies are from the Fermi level, and states are counted down to −17 eV. A shell may have gaps between its marks, so its centre is a mean and needn't be a level. Weight in a distant band can pull a mark far out, and the centre too.", "Densities of states are of both spins, and are converged to about 5%, except beside narrow peaks and in dips. Those at the Fermi level are averaged over about 0.1 eV, so beside a steep edge they take in its tail.", "The empty d shells of Ba and Ca are projected on for the shares, and not for the counts.", "The d shells of Ba and Ca are wide enough to take in part of the neighbours' states, so their weight at the Fermi level can be too high.", "These states are calculated without spin–orbit coupling, which would split Ba 5p."], "caution": "Some of these results are doubtful; see the notes after them.", "values": {"filled_shells": {"Ba 5p": {"electrons_per_atom": 6.0, "centre_eV": -14.25, "lower_mark_eV": -14.4, "upper_mark_eV": -14.1}}, "states_at_the_fermi_level_per_eV_per_atom": 0.99, "mean_states_per_eV_per_atom_in_ranges_from_the_fermi_level": {"−1.5 to 0 eV": 0.61, "−0.3 to 0 eV": 0.97, "0 to 0.3 eV": 0.83, "0 to 1.5 eV": 0.8}, "shares_at_the_fermi_level_percent": {"Ba 5d": 41, "Ca 3d": 15, "the rest": 44}, "states_at_the_fermi_level_per_eV_per_atom_of_its_element": {"Ba 5d": 1.63, "Ca 3d": 0.89}}, "structure": {"cell": {"a": 6.753, "c": 32.183}, "sites": [["Ba", "3a", 0, 0, 0], ["Ba", "6c", 0, 0, 0.1391], ["Ca", "6c", 0, 0, 0.3323], ["Mg", "3b", 0, 0, 0.5], ["Mg", "18h", 0.1658, 0.8342, 0.42]], "relaxed_in": "r²SCAN", "starting_structure": "a calculated one from the Alexandria database"}, "ground_state": {"method": "r²SCAN", "program": "our DFT code", "energy_above_hull_meV_per_atom": 53, "magnetic_order": "none"}, "notes_on_the_results": {"notes": ["Within 1.5 eV of the Fermi level the density of states, per eV and atom and averaged over about 0.1 eV, is highest (1.03) at −0.30 eV. Within 1.5 eV of the Fermi level it is lowest (0.34) at −1.30 eV.", "The rest of the states lies in shells that aren't named, such as most elements' outer s, or in no orbital, as between the atoms. At the Fermi level it is so large that the named shells are a poor description. Most metals' empty p shells aren't projected on, so their neighbours' counts and shares take in part of that weight."]}, "run_times": {"this_property": ["Our DFT code, r²SCAN single point with density of states, 2 runs (12 atoms, 6×6×6 k-mesh, 12×12×12 k-mesh for the density of states): 35 to 40 s each on 16 vCPUs (AMD EPYC).", "Of these, the runs added for the analysis of the shells (methods run: r²SCAN) used 11 vCPU-minutes.", "Of these, the runs added for the analysis of the Fermi level (methods run: r²SCAN) used 9.3 vCPU-minutes.", "A calculation may also rest on runs that weren't added for it."]}}